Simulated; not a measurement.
{"formula": "LaIn3", "space_group": "Pm-3m", "property": "sound speeds, the Debye temperature, and rough estimates of the thermal conductivity", "method": {"name": "Christoffel's equation for sound, starting from the crystal as relaxed in r²SCAN", "program": "dft", "run_in": "r²SCAN", "by_quantity": ["Debye temperature, longitudinal speed of sound, transverse speed of sound: r²SCAN, from the elastic constants"], "in_general": "The elastic constants, from strained cells in the ground state's own method, give the speeds and the Debye temperature. Cahill's model gives the conductivity of a glass, and Slack's formula a rough one for the crystal, with no scattering calculated and the anharmonicity guessed from Poisson's ratio. In our test on 51 measured crystals, with r²SCAN's elastic constants, Slack's was typically off by a factor of 2.6, either way. The ground state's own program gives the stresses. Our own scripts fit the elastic constants to them, and apply the published formulas."}, "values": {"longitudinal_sound_speed_of_a_polycrystal_in_km/s": 3.57, "shear_sound_speed_of_a_polycrystal_in_km/s": 1.99, "Debye_mean_of_the_sound_speeds_in_km/s": 2.22, "highest_sound_speed_in_any_direction_in_km/s": 3.62, "lowest_sound_speed_in_any_direction_in_km/s": 1.89, "acoustic_impedance_of_a_polycrystal_in_MRayl": 26.4, "Debye_temperature_from_the_elastic_constants_in_K": 220, "least_lattice_thermal_conductivity_at_300_K_by_Cahill's_model_in_W/(m_K)": 0.45, "lattice_thermal_conductivity_at_300_K_by_Slack's_formula_in_W/(m_K)": null}, "structure": {"cell": {"a": 4.767}, "sites": [["La", "1a", 0, 0, 0], ["In", "3c", 0, 0.5, 0.5]], "relaxed_in": "r²SCAN", "starting_structure": "a calculated one from the Materials Project"}, "notes_on_the_results": {"notes": ["Sound, from the elastic constants by the DFT code's r²SCAN: in a polycrystal 3.57 km/s lengthwise and 1.99 in shear, from a bulk modulus of 55.0 GPa, a shear modulus of 29.4 GPa and a density of 7.41 g/cm³. Its acoustic impedance is 26.4 MRayl.", "The three waves' speeds in km/s are 3.49, 2.06 and 2.06 along a. Over all directions they range from 1.89 to 3.62.", "Debye temperature: 220 K, from a mean speed of 2.22 km/s, which is over the single crystal's directions and weights the slowest waves most.", "Cahill's model gives 0.45 W/(m K) at 300 K for the conductivity that its lattice would have as a glass, which is roughly the least that it could have.", "In r²SCAN it is a metal, whose electrons carry and scatter heat, so Slack's estimate is left out."]}, "run_times": {"this_calculation": ["r²SCAN relaxation in a fixed cell for the elastic constants, 2 runs (4 atoms, 16×16×16 k-mesh, 1 step): 22 s each on 16 vCPUs."]}}